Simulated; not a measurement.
{"material": "amorphous SiO₂/largely crystalline HfO₂ with an oxide layer of 75% Eu and 25% Ga", "family": "dipole layers between amorphous silica and largely crystalline hafnia", "design": {"dopant": "Ga", "codopant": "Eu", "share": 75}, "added_cations_1e14_per_cm2": {"Eu": 5.44, "Ga": 1.81}, "method": "Learned potentials made this structure. NEP89 quenched the two films, and PET-MAD relaxed them, and then, with every mass set to 25 u, melted the middle of the stack at 5000 K, held it at 3200 K for 4.5 ps, cooled it to 1400 K in 9 ps and then to 100 K, and relaxed it. r²SCAN in VASP at 420 eV (PAW, Γ point, dipole correction) then relaxed it for up to 12 steps, towards 0.12 eV/Å. Atoms tagged 0 stayed where the potentials put them, and those tagged 2 moved as one body. A threshold shift is the vacuum step of a blank, which is the same stack with a layer of HfO₂, less this stack's. The learned potential is poor for open 4f shells, so it melted Y in place of Eu, and only the DFT relaxation tells the two apart. There Eu is trivalent, with its 4f electrons held in the core, so their levels are left out of the gap. Our DFT code has no PAW file of Eu, Gd or Yb with 4f in the core, so VASP calculated these cells. The undoped ones are our DFT code's.", "check_against_measurements": "This method missed its check: for six elements, differences between mean shifts were 0.32 V off, where 0.25 was allowed and predicting no change gives 0.44. That supports a large change's direction, and not its size. The other quantities are unchecked. No measured shift was compared for Eu. No measured shift was compared for Ga.", "limits": "There is no silicon channel, gate metal or fixed charge, and the layer was put at the interface by hand. The potentials have no explicit long-range electrostatics. PET-MAD's energies favour large dipoles more than r²SCAN's do, so it probably exaggerates differences between layers. The slab's free faces can set its gap. The melt's height is fixed by an assumed volume for each oxide, which the added thickness mostly repeats.", "note": "This is one small glass. Its step scatters from glass to glass by 0.6 to 1.2 V, depending on the layer, so only the mean of many is a prediction. A state's shares are of its weight inside VASP's PAW spheres, and another division would give other shares.", "zero_of_the_shifts": "The blank only adds HfO₂ to HfO₂, which should shift nothing, yet its vacuum step lies 0.26 ± 0.05 V from that of the stack with no layer, for an unknown cause. So the zero of these shifts is unsure by about that much, and those from the blank were mostly more negative than the measured ones.", "threshold_shift_of_all_cells_V": {"mean": -0.338, "standard_error": 0.074, "cells": 128, "mean_from_the_stack_with_no_layer": -0.073}, "r2SCAN": {"vacuum_step_hafnia_less_silica_eV": 0.031, "slab_gap_eV": 3.001, "highest_filled_state_shares": {"O": 0.95, "Si": 0.0, "Hf": 0.05, "Eu": 0.0, "Ga": 0.0}, "lowest_empty_state_shares": {"O": 0.37, "Si": 0.13, "Hf": 0.0, "Eu": 0.27, "Ga": 0.22}, "threshold_shift_V": -1.086, "largest_force_left_eV_per_angstrom": 0.507, "dopants": {"Eu": {"effective_coordination_number": 5.48, "oxygen_bond_angstrom": 2.325, "share_of_its_oxygens_on_Si": 0.38, "share_of_its_oxygens_on_Hf": 0.62}, "Ga": {"effective_coordination_number": 3.88, "oxygen_bond_angstrom": 1.848, "share_of_its_oxygens_on_Si": 0.5, "share_of_its_oxygens_on_Hf": 0.38}}, "Si_O_Si_bridges": 42, "oxygens_on_one_Si": 12, "O_O_bonds": 0}, "structure_from_the_learned_potentials": {"cell_angstrom": [10.5, 10.5, 29.0], "elements": "O Si O O O Si Si Si Si O O Si O O Si O O Si O O O Si O O O O O Si Si Si O O O O O Si O Si O Si O O O Si Si O O O Si Si O O Si O Si O O O O O O Si O O Si O O O O O O Si Hf O O Hf O Hf O Hf O O Hf O Hf O O O O O Hf Hf Hf O O Hf O O O Hf O Hf O Hf O O O O Hf Hf Hf Hf O Hf O O O Hf O O O O O Hf O Hf O O O O Hf O O O O Hf O O O O O Hf O O O Eu Eu O O O Eu Ga Eu O O O Eu O O O O O Ga Eu", "tags": "00010110100001111010110111100011010001011100000110011110100001100101011122221121112222111111222122112222111122111222211221212211111221112122221111111111111111111111", "positions_angstrom": [[9.705, 2.914, 5.205], [5.353, 4.503, 6.616], [2.316, 9.972, 5.73], [5.91, 3.608, 10.519], [0.91, 6.389, 7.546], [7.434, 5.551, 12.759], [6.113, 0.137, 11.312], [0.956, 6.766, 5.947], [2.77, 8.38, 13.72], [6.154, 0.969, 7.812], [7.594, 1.298, 5.643], [10.492, 2.656, 8.356], [0.578, 3.699, 7.26], [8.011, 8.219, 10.402], [4.634, 2.619, 10.89], [3.224, 6.78, 13.513], [1.855, 9.895, 10.328], [9.18, 1.547, 5.982], [5.378, 10.031, 9.969], [6.654, 5.392, 6.237], [0.547, 4.52, 11.668], [2.103, 9.946, 11.957], [1.204, 1.643, 8.734], [9.708, 1.729, 12.196], [2.551, 6.646, 10.405], [5.197, 1.386, 11.851], [8.35, 4.659, 11.697], [7.882, 5.614, 7.242], [3.874, 9.891, 6.267], [2.011, 6.292, 8.731], [3.142, 8.903, 15.171], [6.507, 6.199, 9.874], [5.508, 2.968, 6.099], [4.135, 4.343, 14.528], [10.183, 0.298, 5.632], [0.75, 9.684, 6.195], [4.953, 0.424, 5.564], [8.024, 6.889, 9.52], [9.308, 1.839, 7.58], [4.072, 5.909, 14.811], [9.923, 0.16, 9.998], [3.396, 3.494, 11.492], [0.666, 5.363, 5.123], [6.073, 1.426, 6.246], [3.725, 6.947, 6.429], [9.153, 5.271, 6.398], [5.13, 4.514, 8.237], [1.916, 4.708, 9.08], [9.662, 4.627, 10.723], [10.303, 4.247, 5.939], [4.221, 5.457, 5.972], [9.838, 3.401, 9.666], [0.846, 0.09, 9.206], [9.016, 9.656, 12.313], [6.294, 4.629, 9.344], [3.804, 10.355, 7.831], [7.547, 0.766, 10.944], [2.442, 7.147, 5.493], [4.506, 8.368, 6.192], [0.769, 9.697, 7.829], [0.193, 8.203, 5.73], [7.926, 8.519, 12.01], [6.389, 9.202, 12.146], [7.91, 7.113, 7.893], [4.909, 0.551, 8.78], [1.356, 8.856, 13.011], [7.689, 4.542, 8.463], [4.255, 1.85, 9.501], [3.37, 6.848, 8.025], [3.574, 9.111, 12.35], [9.393, 6.056, 9.912], [9.111, 0.522, 11.367], [0.879, 6.638, 23.438], [0.871, 2.636, 21.87], [0.879, 5.161, 22.054], [4.377, 1.384, 23.45], [8.36, 1.243, 17.076], [4.684, 8.146, 16.476], [2.629, 5.487, 23.87], [4.454, 2.42, 19.544], [2.71, 2.287, 15.948], [6.266, 2.022, 15.737], [6.127, 4.047, 22.344], [6.129, 0.236, 23.877], [0.876, 1.381, 23.45], [7.875, 10.414, 22.056], [6.316, 1.344, 19.316], [2.777, 1.356, 19.449], [4.606, 1.468, 17.542], [4.521, 6.114, 19.428], [6.123, 5.187, 18.506], [4.652, 3.117, 16.149], [7.878, 6.637, 23.441], [4.374, 7.885, 21.863], [0.877, 10.416, 22.049], [9.566, 5.359, 18.564], [2.626, 2.678, 23.825], [7.872, 2.637, 21.865], [9.484, 1.311, 19.766], [9.62, 0.07, 18.258], [6.13, 7.927, 23.818], [7.876, 1.386, 23.448], [4.378, 10.412, 22.061], [2.627, 4.045, 22.349], [7.922, 3.754, 18.218], [6.13, 7.098, 17.536], [2.585, 9.06, 20.304], [7.827, 9.541, 18.177], [6.127, 9.299, 22.346], [9.626, 9.302, 22.335], [6.443, 0.456, 17.24], [2.676, 5.382, 18.584], [2.007, 0.915, 12.515], [4.378, 6.632, 23.445], [2.621, 7.93, 23.815], [9.62, 2.681, 23.826], [7.873, 7.887, 21.856], [0.896, 8.014, 19.513], [2.746, 3.956, 20.149], [9.628, 5.492, 23.868], [4.376, 5.161, 22.055], [9.023, 5.366, 16.614], [9.628, 7.932, 23.805], [4.251, 8.12, 19.696], [4.374, 2.633, 21.865], [2.626, 9.298, 22.341], [0.906, 5.96, 19.492], [10.379, 2.975, 15.036], [9.59, 3.94, 20.19], [6.104, 8.822, 20.215], [7.936, 8.098, 19.612], [9.628, 0.237, 23.866], [6.128, 5.486, 23.869], [9.614, 7.376, 18.481], [2.63, 7.398, 18.46], [7.875, 2.546, 19.787], [2.623, 0.235, 23.869], [7.724, 6.073, 19.413], [7.877, 5.164, 22.053], [0.88, 7.886, 21.852], [6.124, 2.678, 23.82], [9.625, 4.049, 22.349], [6.083, 3.816, 20.174], [9.627, 9.147, 20.206], [5.39, 6.895, 14.829], [4.626, 7.262, 11.48], [2.616, 0.346, 17.532], [0.61, 1.488, 17.609], [5.908, 5.843, 12.315], [0.833, 9.491, 18.075], [0.843, 2.602, 13.133], [1.037, 2.885, 16.44], [7.407, 6.512, 15.765], [7.664, 4.922, 14.203], [4.351, 9.374, 18.039], [6.215, 4.636, 16.501], [0.926, 2.606, 19.653], [6.06, 9.455, 15.957], [8.056, 7.159, 12.881], [4.284, 3.914, 18.057], [3.444, 6.213, 16.281], [1.044, 4.173, 17.783], [2.229, 4.744, 10.836], [8.146, 3.299, 15.982]]}, "structure_after_r2SCAN": {"cell_angstrom": [10.5, 10.5, 29.0], "elements": "O Si O O O Si Si Si Si O O Si O O Si O O Si O O O Si O O O O O Si Si Si O O O O O Si O Si O Si O O O Si Si O O O Si Si O O Si O Si O O O O O O Si O O Si O O O O O O Si Hf O O Hf O Hf O Hf O O Hf O Hf O O O O O Hf Hf Hf O O Hf O O O Hf O Hf O Hf O O O O Hf Hf Hf Hf O Hf O O O Hf O O O O O Hf O Hf O O O O Hf O O O O Hf O O O O O Hf O O O Eu Eu O O O Eu Ga Eu O O O Eu O O O O O Ga Eu", "tags": "00010110100001111010110111100011010001011100000110011110100001100101011122221121112222111111222122112222111122111222211221212211111221112122221111111111111111111111", "positions_angstrom": [[9.705, 2.914, 5.205], [5.353, 4.503, 6.616], [2.316, 9.972, 5.73], [5.967, 3.545, 10.464], [0.91, 6.389, 7.546], [7.269, 5.477, 12.541], [6.141, 0.191, 11.319], [0.956, 6.766, 5.947], [2.284, 8.645, 13.688], [6.154, 0.969, 7.812], [7.594, 1.298, 5.643], [10.492, 2.656, 8.356], [0.578, 3.699, 7.26], [7.975, 8.26, 10.36], [4.641, 2.64, 10.863], [2.43, 6.999, 13.494], [1.965, 10.003, 10.258], [9.18, 1.547, 5.982], [5.42, 10.077, 9.973], [6.654, 5.392, 6.237], [0.522, 4.602, 11.632], [2.127, 10.258, 11.868], [1.204, 1.643, 8.734], [9.889, 1.612, 12.238], [2.461, 6.694, 10.386], [5.224, 1.433, 11.844], [8.304, 4.642, 11.581], [7.882, 5.614, 7.242], [3.874, 9.891, 6.267], [2.011, 6.292, 8.731], [2.585, 9.144, 15.168], [6.561, 6.184, 9.866], [5.508, 2.968, 6.099], [3.388, 4.577, 14.285], [10.183, 0.298, 5.632], [0.75, 9.684, 6.195], [4.953, 0.424, 5.564], [8.025, 6.911, 9.51], [9.308, 1.839, 7.58], [3.389, 6.127, 14.653], [9.959, 0.077, 10.042], [3.482, 3.615, 11.43], [0.666, 5.363, 5.123], [6.073, 1.426, 6.246], [3.725, 6.947, 6.429], [9.153, 5.271, 6.398], [5.13, 4.514, 8.237], [1.95, 4.701, 9.052], [9.663, 4.655, 10.678], [10.303, 4.247, 5.939], [4.221, 5.457, 5.972], [9.847, 3.413, 9.648], [0.854, 0.096, 9.199], [8.951, 9.587, 12.356], [6.302, 4.632, 9.345], [3.804, 10.355, 7.831], [7.609, 0.77, 11.012], [2.442, 7.147, 5.493], [4.506, 8.368, 6.192], [0.769, 9.697, 7.829], [0.193, 8.203, 5.73], [7.832, 8.521, 11.96], [6.324, 9.236, 12.147], [7.91, 7.113, 7.893], [4.909, 0.551, 8.78], [1.08, 9.367, 12.843], [7.689, 4.542, 8.463], [4.241, 1.849, 9.49], [3.37, 6.848, 8.025], [3.392, 9.267, 12.491], [9.412, 6.099, 9.894], [9.174, 0.465, 11.438], [0.319, 6.97, 23.134], [0.31, 2.968, 21.566], [0.318, 5.493, 21.75], [3.817, 1.716, 23.146], [7.805, 1.426, 16.83], [4.298, 8.402, 16.211], [2.068, 5.819, 23.566], [3.902, 2.744, 19.274], [2.139, 2.454, 15.396], [5.743, 2.209, 15.449], [5.566, 4.379, 22.04], [5.569, 0.568, 23.573], [0.315, 1.713, 23.146], [7.315, 10.746, 21.752], [5.736, 1.674, 18.995], [2.269, 1.654, 19.165], [4.023, 1.703, 17.19], [4.041, 6.447, 19.025], [5.587, 5.424, 18.124], [4.142, 3.288, 15.846], [7.317, 6.969, 23.137], [3.813, 8.217, 21.559], [0.317, 10.748, 21.745], [8.936, 5.692, 18.338], [2.065, 3.01, 23.521], [7.312, 2.969, 21.561], [8.887, 1.637, 19.459], [9.033, 0.306, 18.033], [5.569, 8.259, 23.514], [7.316, 1.718, 23.145], [3.818, 10.744, 21.758], [2.067, 4.378, 22.045], [7.339, 4.065, 17.94], [5.71, 7.269, 17.08], [2.033, 9.42, 19.98], [7.233, 9.799, 17.944], [5.566, 9.631, 22.042], [9.066, 9.634, 22.031], [5.885, 0.688, 16.974], [2.164, 5.684, 18.258], [2.239, 1.25, 12.291], [3.817, 6.964, 23.141], [2.06, 8.262, 23.512], [9.059, 3.014, 23.522], [7.312, 8.219, 21.552], [0.327, 8.269, 19.267], [2.254, 4.291, 19.842], [9.068, 5.824, 23.564], [3.816, 5.493, 21.751], [8.533, 5.67, 16.382], [9.067, 8.264, 23.502], [3.694, 8.399, 19.464], [3.813, 2.965, 21.561], [2.065, 9.63, 22.037], [0.337, 6.216, 19.12], [9.901, 3.211, 14.811], [8.989, 4.268, 19.901], [5.533, 9.125, 19.944], [7.361, 8.391, 19.384], [9.068, 0.57, 23.562], [5.567, 5.818, 23.565], [9.028, 7.678, 18.311], [2.066, 7.708, 18.26], [7.3, 2.853, 19.516], [2.062, 0.567, 23.565], [7.1, 6.386, 19.112], [7.316, 5.496, 21.749], [0.319, 8.218, 21.548], [5.564, 3.01, 23.516], [9.065, 4.381, 22.045], [5.522, 4.132, 19.869], [9.059, 9.493, 19.921], [4.711, 7.115, 14.354], [4.408, 7.337, 11.784], [2.066, 0.417, 17.326], [0.076, 1.681, 17.337], [5.734, 5.717, 12.144], [0.208, 9.683, 17.803], [0.96, 2.783, 13.243], [0.561, 3.076, 16.195], [6.969, 6.7, 15.317], [7.372, 4.886, 13.995], [3.978, 9.577, 17.772], [5.633, 4.831, 16.109], [0.385, 2.908, 19.341], [5.595, 9.701, 15.625], [7.834, 7.112, 12.779], [3.763, 4.158, 17.729], [2.984, 6.437, 16.182], [0.692, 4.397, 17.458], [2.214, 4.768, 10.823], [7.722, 3.437, 15.749]]}, "run_times": ["melt and quench of 2 cells with the learned potential PET-MAD, 64 runs (164 atoms): 2,820 to 4,438 s each on 4 vCPUs (AMD EPYC, Intel Xeon).", "r²SCAN relaxation in VASP, 128 runs (164 atoms): 998 to 4,667 s each on 16 vCPUs (AMD EPYC, Intel Xeon).", "HSE06 single point in VASP, 4 runs (164 atoms): 1,735 to 1,908 s each on 16 vCPUs (AMD EPYC, Intel Xeon)."]}